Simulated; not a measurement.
{"formula": "Zn3Al2S6", "space_group": "R3", "property": "large polarons", "method": {"name": "r²SCAN, by Fröhlich's model and Feynman's solution of it, from the band masses, the Born charges and the vibrations at Γ", "program": "dft", "known_error": "In our tests on six simple semiconductors and halides, the electrons' coupling lay within 20% of the value that follows from measurements in five (listed by Devreese, arXiv:cond-mat/0004497) and was half of it in CuCl (whose measured phonon we took from memory), and holes, edges of d or f bands and compounds of Pb, Bi or Po weren't tested."}, "notes": ["Masses are in electron masses, at the polar phonons' energy from each band edge, and α is the Fröhlich coupling. The model leaves out short-range forces, which can trap a carrier whatever its α.", "Here k is in the reciprocal vectors of the cell that is given.", "The remaining notes are on the crystal's structure and ground state.", "The gap in r²SCAN is typically 20 to 30% too narrow, by our tests."], "structure": {"cell": {"a": 6.558, "c": 18.353}, "sites": [["Zn", "9b", 0.005, 0.3172, 0], ["Al", "3a", 0, 0, 0.1653], ["Al", "3a", 0, 0, 0.5019], ["S", "3a", 0, 0, 0.2898], ["S", "3a", 0, 0, 0.6268], ["S", "3a", 0, 0, 0.9505], ["S", "9b", 0.0148, 0.3352, 0.1276]], "relaxed_in": "r²SCAN", "starting_structure": "a calculated one from the Materials Project"}, "values": {"electron_frohlich_coupling": 0.714, "electron_polaron_binding_meV": 30, "electron_polaron_mass_m_e": 0.28, "hole_frohlich_coupling": 2.07, "hole_polaron_binding_meV": 90, "hole_polaron_mass_m_e": 2.5, "mean_longitudinal_polar_phonon_meV": 42}, "ground_state": {"method": "r²SCAN", "program": "dft", "energy_above_hull_meV_per_atom": 25, "magnetic_order": "none"}, "notes_on_the_results": {"notes": ["ε∞ is 4.91 and ε₀ is 7.96, and 1/ε∞ − 1/ε₀, as a mean over directions, is 0.0779. The longitudinal polar modes that screen most lie between 15 and 60 meV. One mean stands for them only roughly.", "Electrons, at Γ: the conductivity mass is 0.25, and α uses ⟨√m⟩² = 0.25. Summed over the polar modes, α is 0.71, and with a mean phonon of 42 meV the length √(ħ/2mω) is 19.2 Å. The polaron is bound by 30.4 meV, and its mass is 0.28.", "Holes, at a point near k = (0.13, −0.05, 0.01): the conductivity mass is 1.3, and α uses ⟨√m⟩² = 2.1. Summed over the polar modes, α is 2.07, and with a mean phonon of 42 meV the length √(ħ/2mω) is 6.6 Å. The polaron is bound by 89.6 meV, and its mass is 2.5. With the band's anisotropy, the coupling adds to the polaron's mass, to first order, as α = 3.21 would in a round band. By direction and band, the masses run from about 0.48 to 6.8 or more, so one mass stands for them only roughly.", "Each band within 0.12 eV of an edge is calculated out to 0.4 Å⁻¹ from it, and interpolated smoothly between the calculated directions. The conductivity mass is from the carriers' mean squared speed in those bands, by Boltzmann's weights. Their kT is set to two fifths of the phonons' energy, so that a parabolic band's current would be carried at that energy.", "For the coupling and the range of masses, a band is taken as a parabola in each direction, which understates α and the polaron's mass where it flattens further out. Where it doesn't reach the phonons' energy, the parabola is fitted where it comes nearest to that, and is rough. In the coupling, a split-off band counts by its Boltzmann factor at 300 K, or is left out if it's over 0.04 eV away and flat in some direction. A polaron's mass is the conductivity mass times the factor that Feynman's whole solution gives for the ellipsoid that best fits its band."]}, "run_times": {"this_property": ["r²SCAN DFPT Γ-point phonons, permittivity and Born charges with their ground state (11 atoms, 50 k-points, further k-points of its own for the field's response): 38 s on 16 vCPUs (Intel Xeon).", "r²SCAN single point with band energies, 2 runs (11 atoms, 50 k-points): 8 s (bands at 1 k-point) and 33 s (bands at 77 k-points) on 4 vCPUs (Intel Xeon).", "r²SCAN single point with band energies (11 atoms, 50 k-points, bands at 393 k-points): 22 s on 16 vCPUs (Intel Xeon).", "Together these used 19 vCPU-minutes."]}}